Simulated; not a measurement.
{"material": "amorphous Zr₅₄Y₃₂Hf₁₄ oxide", "family": "amorphous high-κ oxides", "design": {"base": "Zr", "second": "Hf", "second_percent": 14, "third": "Y", "third_percent": 32, "fourth": null, "fourth_percent": 0, "nitrogen": 0}, "nominal_atomic_percent": {"Hf": 4.93, "O": 64.79, "Y": 11.27, "Zr": 19.01}, "method": "One cell of this glass, which learned potentials quenched from the melt and DFT then relaxed. One cell's values scatter about the glass's. Springs kept the hot anions from pairing. So fast a quench leaves more disorder than a real glass has, and the composition may really crystallise or unmix. VASP then calculated the cells in r²SCAN+rVV10 at one k-point, without spin. A cell counts as relaxed if no force is over 0.15 eV/Å. A learned potential proposes how the ions follow a strain or a field, and directions in which it slides are pinned. That can leave one cell's modulus a fifth too high. The moduli are Voigt's averages, an upper bound. Neighbours are counted within 1.32 times the cation's usual distance to its three nearest anions, and their means are over the cations. The mean bond length averages each kind of bond's median. The formation energy is from the elements' crystals and molecules, whose runs had their own cutoff and k-meshes, with no correction. The electrons' responses are plain r²SCAN's. The spectrum is of independent electrons on a finer mesh, with the empty bands raised by HSE06's shift. Tauc's line is fitted where α is 30,000 to 200,000 per cm, and no gap is given where it ends well below the cells' lowest transitions. The index is at 633 nm, from ε∞ in a finite field, with that spectrum's dispersion.", "check_against_measurements": {"summary": "Against measurements on dense films and bulk glasses of oxides and oxynitrides, this method's mean error, and its root-mean-square error in a change, were: density 1% low and 5% (45 cases); Young's modulus 18% low and 21% (29 cases); index 1% high and 3% (34 cases); dielectric constant κ 3% low and 37% (76 cases); Tauc gap 13% low and 23% (31 cases, and 1 with no value). Over amorphous materials of all sorts, they were 1% high and 2% for 50 bond lengths, and 1% high and 13% for 53 coordination numbers. No formation energy or thermal conductivity was compared.", "properties": {"density": {"bar": "met", "least_change_taken_as_resolved": "12%"}, "Young's modulus": {"bar": "missed, with an error in a change of 21% (23% among films), against a bar of 11% and 64% for predicting no change", "least_change_taken_as_resolved": "26%"}, "refractive index": {"bar": "missed, with an error in a change of 4.1% among films, against a bar of 3.5% and 19% for predicting no change", "least_change_taken_as_resolved": "7%"}, "dielectric constant κ": {"bar": "missed, with an error in a change of 37% (45% among films), against a bar of 15% and 90% for predicting no change", "least_change_taken_as_resolved": "57%"}, "Tauc gap": {"bar": "missed, with an error in a change of 23%, against a bar of 9% and 39% for predicting no change", "least_change_taken_as_resolved": "26%"}, "mean bond length": {"bar": "missed, with an error in a change of 2.7% among films, against a bar of 2% and 22% for predicting no change", "least_change_taken_as_resolved": "4%"}, "mean coordination number": {"bar": "missed, with an error in a change of 13% (15% among films), against a bar of 10% and 69% for predicting no change", "least_change_taken_as_resolved": "17%"}}}, "known_limit": "In the comparison with measurements, five of nine films with much La or Zr had a calculated κ of 1.6 to 1.8 times the measured one, though two of LaLuO₃ had a third too little. So a rise in κ that comes from adding either may not be real.", "atoms_in_the_cell": {"Hf": 5, "O": 63, "Y": 10, "Zr": 19}, "density_g_per_cm3": 5.945, "youngs_modulus_gpa": 123.009, "mean_coordination": 6.412, "mean_bond_length_angstrom": 2.171, "formation_energy_ev_per_atom": -3.731, "bulk_modulus_gpa": 127.737, "shear_modulus_gpa": 45.916, "failures": [], "structure_from_the_learned_potential": {"cubic_cell_side_angstrom": 10.818, "positions_angstrom": {"Hf": [[6.418, 10.287, 2.89], [3.987, 9.64, 8.897], [10.494, 1.963, 6.227], [5.956, 2.193, 4.122], [8.015, 10.376, 6.154]], "O": [[10.289, 6.003, 10.194], [4.163, 7.588, 8.493], [5.991, 9.247, 9.226], [8.806, 9.359, 9.898], [7.613, 7.089, 9.255], [8.384, 4.599, 2.688], [0.301, 1.44, 4.3], [5.398, 6.961, 0.408], [9.763, 6.682, 4.782], [5.813, 9.456, 1.163], [6.273, 0.329, 4.988], [9.997, 0.066, 6.998], [6.874, 3.293, 8.184], [0.402, 9.606, 0.469], [0.314, 8.261, 8.334], [5.724, 5.567, 8.612], [9.3, 5.531, 7.751], [0.221, 3.041, 7.873], [10.494, 9.524, 3.452], [8.032, 9.581, 4.134], [2.495, 9.343, 2.206], [4.134, 2.054, 5.111], [4.101, 6.144, 5.85], [6.694, 6.223, 6.286], [8.079, 7.106, 1.337], [7.483, 1.286, 2.89], [1.49, 3.787, 10.145], [1.933, 6.219, 8.993], [2.998, 9.34, 7.062], [5.02, 8.946, 3.599], [0.832, 5.727, 6.665], [5.913, 2.188, 0.038], [2.178, 1.718, 2.087], [8.353, 8.482, 6.839], [7.186, 6.828, 3.73], [8.388, 9.828, 1.696], [5.841, 3.423, 2.489], [6.537, 3.63, 5.299], [7.231, 0.363, 7.658], [4.553, 6.486, 2.984], [2.674, 6.785, 0.88], [3.601, 3.822, 8.305], [5.596, 8.748, 6.254], [8.771, 1.266, 5.218], [1.6, 1.2, 6.638], [10.0, 3.829, 5.299], [0.512, 4.582, 2.205], [1.803, 6.814, 4.064], [8.158, 1.288, 10.188], [0.759, 8.537, 5.902], [2.009, 10.516, 9.078], [4.871, 0.919, 2.692], [2.07, 3.839, 4.297], [0.578, 1.208, 10.506], [10.534, 7.185, 1.981], [2.525, 10.501, 4.576], [4.569, 0.674, 8.104], [3.797, 4.224, 0.981], [9.718, 3.611, 0.252], [7.48, 4.736, 0.143], [3.336, 9.182, 10.722], [3.37, 1.316, 10.599], [9.849, 1.458, 1.742]], "Y": [[6.355, 5.603, 1.911], [2.533, 7.138, 6.999], [4.35, 10.672, 5.883], [3.82, 5.554, 9.939], [2.324, 2.102, 8.721], [2.699, 5.346, 2.514], [8.129, 5.055, 4.93], [7.84, 2.684, 1.14], [0.896, 7.618, 10.599], [5.099, 4.352, 6.844]], "Zr": [[7.263, 8.504, 10.758], [9.417, 0.496, 3.434], [2.079, 10.706, 0.56], [8.974, 7.999, 3.012], [9.591, 5.456, 1.246], [6.166, 7.56, 7.883], [2.299, 1.71, 4.149], [9.954, 7.374, 6.888], [4.197, 8.173, 1.601], [0.607, 2.872, 0.881], [7.657, 5.053, 9.037], [5.473, 7.267, 4.792], [0.395, 4.89, 8.696], [0.578, 5.155, 4.745], [6.44, 1.521, 8.964], [1.477, 8.848, 3.886], [9.592, 0.013, 0.064], [1.013, 10.04, 7.372], [4.376, 2.312, 1.226]]}}, "structure_relaxed_by_dft": {"cubic_cell_side_angstrom": 10.81, "positions_angstrom": {"Hf": [[6.404, 10.284, 2.882], [3.974, 9.639, 8.897], [10.469, 1.965, 6.219], [5.966, 2.188, 4.13], [8.002, 10.35, 6.145]], "O": [[10.308, 6.012, 10.194], [4.16, 7.592, 8.489], [5.975, 9.253, 9.229], [8.781, 9.361, 9.882], [7.592, 7.083, 9.261], [8.383, 4.582, 2.683], [0.286, 1.452, 4.288], [5.406, 6.977, 0.41], [9.751, 6.688, 4.778], [5.775, 9.477, 1.15], [6.27, 0.32, 4.97], [9.982, 0.056, 6.979], [6.858, 3.293, 8.183], [0.389, 9.596, 0.478], [0.329, 8.262, 8.316], [5.708, 5.564, 8.597], [9.298, 5.525, 7.768], [0.206, 3.025, 7.879], [10.478, 9.529, 3.447], [8.025, 9.576, 4.131], [2.496, 9.351, 2.208], [4.144, 2.058, 5.117], [4.116, 6.156, 5.858], [6.708, 6.219, 6.287], [8.082, 7.096, 1.334], [7.48, 1.285, 2.88], [1.509, 3.774, 10.159], [1.94, 6.212, 8.985], [3.007, 9.331, 7.058], [5.013, 8.938, 3.591], [0.82, 5.716, 6.655], [5.918, 2.145, 0.057], [2.189, 1.745, 2.097], [8.349, 8.465, 6.847], [7.187, 6.821, 3.724], [8.358, 9.815, 1.685], [5.836, 3.412, 2.499], [6.537, 3.635, 5.3], [7.169, 0.345, 7.624], [4.554, 6.48, 2.989], [2.678, 6.764, 0.889], [3.579, 3.827, 8.287], [5.625, 8.759, 6.243], [8.747, 1.268, 5.215], [1.595, 1.218, 6.601], [9.994, 3.824, 5.297], [0.513, 4.583, 2.221], [1.818, 6.799, 4.056], [8.177, 1.307, 10.148], [0.764, 8.524, 5.886], [1.988, 10.517, 9.054], [4.865, 0.92, 2.706], [2.072, 3.831, 4.31], [0.587, 1.213, 10.505], [10.541, 7.188, 2.005], [2.516, 10.481, 4.58], [4.537, 0.688, 8.104], [3.863, 4.243, 0.975], [9.715, 3.632, 0.233], [7.46, 4.727, 0.144], [3.283, 9.138, 10.701], [3.394, 1.275, 10.591], [9.842, 1.473, 1.727]], "Y": [[6.338, 5.584, 1.904], [2.529, 7.124, 6.996], [4.359, 10.67, 5.894], [3.829, 5.556, 9.93], [2.326, 2.085, 8.713], [2.718, 5.325, 2.512], [8.127, 5.045, 4.927], [7.842, 2.689, 1.138], [0.927, 7.624, 10.581], [5.088, 4.343, 6.831]], "Zr": [[7.239, 8.502, 10.764], [9.407, 0.504, 3.428], [2.07, 10.697, 0.56], [8.962, 7.99, 3.025], [9.583, 5.471, 1.242], [6.161, 7.558, 7.878], [2.296, 1.701, 4.176], [9.951, 7.354, 6.892], [4.187, 8.169, 1.607], [0.595, 2.871, 0.904], [7.648, 5.049, 9.028], [5.487, 7.268, 4.789], [0.409, 4.867, 8.702], [0.579, 5.147, 4.715], [6.442, 1.516, 8.965], [1.461, 8.823, 3.875], [9.586, 0.011, 0.05], [1.016, 10.033, 7.336], [4.374, 2.305, 1.235]]}}, "run_times": ["melt and quench on the learned potential PET-MAD-S 1.6 (with VASP's single points, to correct its pressure), 6 runs (97 to 102 atoms): 4,408 to 6,354 s each on 4 vCPUs (Intel Xeon).", "r²SCAN+rVV10 relaxation in VASP, 6 runs (97 to 102 atoms): 317 to 884 s each on 16 vCPUs (AMD EPYC, Intel Xeon).", "r²SCAN response to a field in VASP, 4 runs (97 to 102 atoms): 1,753 to 2,765 s each on 16 vCPUs (AMD EPYC).", "r²SCAN+rVV10 force constants in VASP, 4 runs (97 to 102 atoms): 648 to 964 s each on 16 vCPUs (AMD EPYC).", "r²SCAN+rVV10 elastic constants in VASP, 6 runs (97 to 102 atoms): 787 to 1,840 s each on 16 vCPUs (AMD EPYC).", "HSE06 levels in VASP, 4 runs (97 to 102 atoms): 309 to 477 s each on 16 vCPUs (AMD EPYC).", "r²SCAN optical spectrum in VASP, 4 runs (97 to 102 atoms): 639 to 1,169 s each on 16 vCPUs (AMD EPYC, Intel Xeon)."]}